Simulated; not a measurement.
{"step": "MoO2I2* → MoOI2* + O*", "covered_by": "O*, 12 in the cell, or 10.8 a nm²", "face": "Mo(321)", "about": "Part of a network of reactions for the thermal atomic layer deposition of Mo on itself. The slab was cut from the crystal at rev-vdW-DF2's lattice (a = 3.149 Å), and is 8.2 Å thick, with its lowest 45% of atoms held. It has narrow (110) terraces, between close-packed steps. In rev-vdW-DF2's tests of this slab with Cl, CO and an adatom, a finer k-mesh than the energies' moved an energy of adsorption by up to 0.02 eV (0.9%), a wider cell (where the site was the same) by 0.010 eV (0.5%), and more held layers by 0.007 eV (0.4%), where the percentages are of those energies' mean size.", "method": "Plane-wave PAW DFT in our DFT code. rev-vdW-DF2 made the structures and vibrations, from starts that learned potentials proposed, and r²SCAN+rVV10, optB88-vdW and RPBE are single points on those structures. optB88-vdW is close kin to rev-vdW-DF2, so their agreement shows little. RPBE has no dispersion, so it binds large fragments too weakly, to the slab and to each other. A star marks what is adsorbed. Energies are electronic, with no zero-point energy unless they say so. PET-MAD ran with D3 dispersion. The slab is Mo66, with its lowest 30 atoms held, in a cell of 1.11 nm² by 25 Å, with a dipole correction. Its k-mesh is 2×2 shifted for structures and 3×3 for energies, which are extrapolated from a Gaussian smearing of 0.2 eV. Each energy had a search for lower electronic states. rev-vdW-DF2's also tested for a magnet, and the other methods have spin only where it found one. In a bond or a structure the slab's atoms are marked (s) and the layer's (l), and z is from the slab's highest atom under the layer alone. Atoms count as bonded within 1.22 times the sum of their covalent radii plus 0.1 Å, and hollows of different stacking aren't told apart. Wavenumbers are with the slab held still, so by the reduced mass the stretch of a bond to one of its atoms is too low, by up to about half where that atom is much the lighter. The layer is held still too, so the stretch of a heavy atom's bond to one of its light atoms can be several times too low. The layer's copies are spectators, and whatever the equation names is added to them. Every structure has that same count, which stay whole on the slab but are arranged anew, and its energy is taken against the layer alone, as its own search arranged it, which needn't be the lowest way. What is added can squeeze the spectators into the rest of a small cell, which can cost more than on a wide face at this coverage. Only a metal atom that is added, bare or in a complex, may bond to spectators, and not if one of its ligands is their like. Any other bond to one counts as another species, and so as another step. Whether such a layer would form, or last at a process's temperature, isn't tested here. Each reactant and product is at its lowest found, in a cell of its own with the whole layer. But MoO2I2* was sought by landing the free molecule, so a lower form may lie behind a barrier. A path may pass through such a form, and the values still count from the given one.", "the_layer_alone_in_rev-vdW-DF2": {"copies_by_their_bonds": {"O to 3 Mo": 12}}, "search": "The learned potential PET-MAD began 18 scans and 40 guesses with the bonds half made, tried tops in 64 further arrangements of the spectators, and refined the lowest. Another search began from a low pose of MoO2I2* that DFT had relaxed. DFT tried only the lowest few paths, and a lower one may exist. Moves between sites, of the spectators too, are taken to be faster than the step.", "known_errors": ["Against 15 barriers of small molecules on Ru, Rh, Ir and NiAl, derived from measurements (three are those of functionals that match molecular beams, one of them RPBE), the mean absolute error was 0.41 eV (46% of the mean size) in rev-vdW-DF2, 0.50 (55%) in r²SCAN+rVV10, 0.35 (39%) in optB88-vdW and 0.16 (18%) in RPBE. On average rev-vdW-DF2 put the 7 from the gas 0.56 eV (77%) too low, the 5 splittings on the surface 0.29 eV (31%) too low and the 3 recombinations 0.28 eV (22%) too high. In rev-vdW-DF2, 29 differences between them of over 0.2 eV (0.87 on average) were 58% off, and 86% had the right sign. So rev-vdW-DF2 missed our pass mark (0.2 eV and 25%, with differences under 50% off and 85% right in sign). RPBE met it. Trends between faces are barely tested. No measured case had a halogen, a precursor or a large ligand, or was on Mo or a silicide.", "In all 26 whole reactions that were checked against tabulated enthalpies (of metal halides, carbonyls and RuO₄), all four methods put the way from the gaseous precursor to the film too far uphill, by a mean 1.6 to 1.9 eV a molecule (47% to 57% of the mean size). Their spread doesn't show this error, and how it's shared among the steps is unknown.", "That check is of clean faces. Among spectators only two values were checked, water's binding among O on Ru and CO's barrier to burning among O on Rh (with 0.44 of a layer, against the measured 0.5), and the mean absolute error was 0.18 eV (20% of the mean size) in rev-vdW-DF2, 0.33 (37%) in r²SCAN+rVV10, 0.18 (21%) in optB88-vdW and 0.27 (30%) in RPBE. These are too few for a pass.", "A lower arrangement may exist. A fragment that is no step's reactant has seldom had such a start.", "Of 161 random states and tops on covered faces, a search twice as long from another seed found one lower by over 0.1 eV for 29 (18%), by 1.12 eV at most, and only a higher one for 25. It found one for 1 of the 2 that had none.", "In 14 random cases with no spin in the narrower cells, VASP's r²SCAN+rVV10 gave the saddles' heights over their two ends within 0.008 eV of this program's on average (1.0% of their mean size), and 0.04 eV at worst."], "outcome": "The top is a saddle that was converged on DFT's forces, with a negative curvature along its mode. DFT relaxations from its two sides gave the structures before and after it. Those could stop at 0.05 eV/Å, so either may be a shelf and no true minimum.", "top_above_the_reactants_eV": {"covered": {"r²SCAN+rVV10": 1.3, "optB88-vdW": 0.95, "RPBE": 0.66}, "clean": {"rev-vdW-DF2": 0.19, "r²SCAN+rVV10": 0.18, "optB88-vdW": 0.15, "RPBE": 0.09}}, "top_above_the_free_molecule_eV": {"covered": {"rev-vdW-DF2": -2.43, "r²SCAN+rVV10": -2.77, "optB88-vdW": -2.54, "RPBE": -0.4, "range": "2.37 eV, 116% of their mean size (0.34 eV without RPBE)", "signs": "agree"}, "clean": {"rev-vdW-DF2": -6.87, "r²SCAN+rVV10": -7.63, "optB88-vdW": -6.74, "RPBE": -4.72}}, "rise_of_the_top_from_the_clean_face_eV": {"rev-vdW-DF2": 4.44, "r²SCAN+rVV10": 4.87, "optB88-vdW": 4.2, "RPBE": 4.32, "range": "0.67 eV, 15% of their mean size (0.67 eV without RPBE)", "signs": "agree"}, "entrance": "PET-MAD pressed the molecule through the layer onto the slab and lifted it off in several ways, and DFT relaxed only the highest point of the lowest one or two, with the height of its centre held and springs that keep its bonds from stretching far, which can raise it. A point whose layer then moved by over 0.8 Å is passed over, so the easiest way in may be lower. It lay 3.1 Å from the slab, and at -0.48 eV against the free molecule in rev-vdW-DF2. So no clear barrier over the gas was seen, but the potential may hide one further in.", "rates": {"about": "By transition-state theory, at kT/h over the highest in free energy of the top and the two sides, with no tunnelling, diffusion or count of equivalent paths. Where two fragments meet, a constant is per site, and is to be multiplied by both coverages. The adsorbate's atoms vibrate harmonically on a rigid slab, with imaginary modes and those under 50 cm⁻¹ raised to that, which understates the entropy of what is loosely bound. They leave out the layer's own vibrations and the entropy of its arrangements. The products apart have no energy here, so no rise to them is counted.", "°C": [200, 300, 400], "forward": {"rev-vdW-DF2_zero_point_change_to_the_top_eV": -0.03, "rev-vdW-DF2_prefactor_over_the_top_at_300_°C_per_s": "1.9e+13", "log10_rate_constant_per_s": {"rev-vdW-DF2": [1.7, 3.8, 5.2], "r²SCAN+rVV10": [-0.4, 2.0, 3.7], "optB88-vdW": [3.4, 5.2, 6.4], "RPBE": [6.5, 7.7, 8.5], "range": [6.9, 5.7, 4.8], "range_without_RPBE": [3.8, 3.2, 2.7]}}, "from_the_gas": {"about": "Of an ideal gas that is trapped at every collision, and then either leaves or takes this step, on 15 sites a nm². It assumes a free way to where the path begins, which may be a ready hole in the layer, so the real chance may be orders of magnitude lower.", "collisions_per_site_and_s_at_10_Pa": [4100.0, 3800.0, 3500.0], "log10_chance_per_collision_if_the_way_in_is_free": {"rev-vdW-DF2": [0.0, 0.0, 0.0], "r²SCAN+rVV10": [0.0, 0.0, 0.0], "optB88-vdW": [0.0, 0.0, 0.0], "RPBE": [-2.3, -2.8, -3.2], "range": [2.3, 2.8, 3.2], "range_without_RPBE": [0.0, 0.0, 0.0]}}}, "in_rev-vdW-DF2": {"apart": {"MoO2I2*": "Mo to 5 Mo; I to 2 Mo; I to 3 Mo; O to 4 Mo; O to 2 Mo"}, "along_the_path": {"before": {"eV_against_the_top_on_the_structures_mesh": -0.04, "parting_Mo1–O5_Å": 2.08, "bonded": "Mo to 4 Mo; I to 2 Mo; O to 3 Mo; O to 2 Mo"}, "top": {"eV_against_the_top_on_the_structures_mesh": 0.0, "parting_Mo1–O5_Å": 2.43, "bonded": "Mo to 4 Mo; I to 2 Mo; O to 3 Mo; O to 2 Mo"}, "after": {"eV_against_the_top_on_the_structures_mesh": -0.21, "parting_Mo1–O5_Å": 3.21, "bonded": "Mo to 4 Mo; I to 2 Mo; O to 3 Mo; O to 2 Mo"}}, "at_the_top": {"bonds_to_the_slab_Å": {"Mo1–Mo(s)": [2.45, 2.67, 2.86, 3.02], "I3–Mo(s)": [2.78, 3.17], "O4–Mo(s)": [2.08, 2.11, 2.35], "O5–Mo(s)": [1.97, 2.01]}, "own_bonds_Å": {"Mo1–I2": 2.6, "Mo1–I3": 2.83, "Mo1–O4": 2.07, "Mo1–O5": 2.43}, "bader_charge_e": -1.54, "bader_charges_e": {"Mo1": 0.9, "I2": -0.2, "I3": -0.24, "O4": -1.03, "O5": -0.96}, "work_function_eV": {"the_layer_alone": 5.36, "with_it": 5.66}, "wavenumbers_cm-1": "30 37 43 54 69 99 131 165 184 245 321 363 382 510 554", "to_the_nearest_spectators_Å": ["O4–O(l) 2.91", "O5–O(l) 2.91", "O5–O(l) 3.27"], "structure_Å": "Mo1 0.00 0.00 1.49; I2 -0.54 -2.12 2.89; I3 0.75 2.62 2.26; O4 -1.73 0.94 0.86; O5 2.42 -0.20 1.53; Mo(s) -1.28 -0.16 -0.84; Mo(s) 0.71 -1.88 -0.76; Mo(s) -0.47 2.25 -0.21; Mo(s) 1.74 0.72 -0.07; Mo(s) -3.20 1.71 -0.80; Mo(s) 3.49 -1.27 0.21; O(l) -3.72 3.04 0.56; O(l) 4.79 -1.88 1.43; O(l) 5.11 0.44 -0.21"}}, "doubts": ["Some of these results are doubtful; see the notes after them."], "notes_on_the_results": {"doubts": ["On PET-MAD 9 of 56 starts of MoO2I2* broke up, so it may split where it reaches the slab, as most of those starts put it in a ready hole in the layer. Its state is only the lowest that stayed whole.", "On PET-MAD 84 of 112 starts of MoO2I2* on the clean face broke up, so it may split as it lands. Its state is only the lowest that stayed whole.", "On a rigid slab the saddle has no imaginary mode, so its lowest one is left out of the rates."]}, "run_times": ["a search for a fragment's layers with the learned potential PET-MAD (92 atoms): 1,956 s on 16 vCPUs (AMD EPYC).", "anneals by molecular dynamics, and relaxations with a learned potential, and not DFT (78 atoms): 146 s on one shared H100.", "relaxations with a learned potential, and not DFT (78 atoms): 1 s on one shared H100.", "rev-vdW-DF2 relaxation of a slab in our DFT code, 5 runs (78 atoms): 87 to 334 s each on 16 vCPUs (AMD EPYC, Intel Xeon).", "rev-vdW-DF2 single point on a slab in our DFT code, with a search for lower electronic states, 3 runs (78 to 83 atoms): 26 to 427 s each on 16 vCPUs (AMD EPYC).", "a search for a fragment's poses with the learned potential PET-MAD (71 atoms): 1,011 s on 16 vCPUs (AMD EPYC).", "a search for a step's saddles with the learned potential PET-MAD, 3 runs (71 to 83 atoms): 445 to 1,822 s each on 16 vCPUs (AMD EPYC, Intel Xeon).", "a search for a fragment's poses among spectators with the learned potential PET-MAD (83 atoms): 458 s on 16 vCPUs (AMD EPYC).", "rev-vdW-DF2 search for a saddle and its ends in our DFT code, with the learned potential PET-MAD choosing the steps, 2 runs (83 atoms): 392 to 1,503 s each on 16 vCPUs (AMD EPYC, Intel Xeon).", "r²SCAN+rVV10 single point on a slab in our DFT code, with a search for lower electronic states, 2 runs (78 to 83 atoms): 156 to 300 s each on 16 vCPUs (AMD EPYC).", "optB88-vdW single point on a slab in our DFT code, with a search for lower electronic states, 2 runs (78 to 83 atoms): 56 to 74 s each on 16 vCPUs (AMD EPYC).", "RPBE single point on a slab in our DFT code, with a search for lower electronic states, 2 runs (78 to 83 atoms): 47 to 58 s each on 16 vCPUs (AMD EPYC).", "rev-vdW-DF2 force constants of an adsorbate by finite differences in our DFT code (83 atoms): 2,148 s on 16 vCPUs (Intel Xeon)."]}